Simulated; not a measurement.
{"formula": "Sc3AlC3", "space_group": "Pnma", "property": "effective masses", "method": {"name": "r²SCAN without spin–orbit coupling or phonons, as the bare bands' conductivity masses, averaged over each edge's carriers at 300 K", "program": "The DFT code and BoltzTraP2 26.3.1"}, "notes": ["A carrier's mass is the harmonic mean over directions.", "The distance to the next band is the least at one k-point, among the states within 0.1 eV of the edge.", "Coordinates of k are in the reciprocal axes of the conventional cell.", "The remaining notes are on the crystal's structure and ground state.", "In an intermetallic compound, boride, carbide or silicide of a transition metal, the gap in r²SCAN can be too wide as well as too narrow."], "caution": "Some of these results are doubtful; see the notes after them.", "structure": {"cell": {"a": 9.892, "b": 3.295, "c": 10.97}, "sites": [["Sc", "4c", 0.0839, 0.25, 0.0899], ["Sc", "4c", 0.2802, 0.25, 0.3022], ["Sc", "4c", 0.3645, 0.25, 0.0194], ["Al", "4c", 0.0186, 0.25, 0.7034], ["C", "4c", 0.0628, 0.25, 0.3721], ["C", "4c", 0.0769, 0.25, 0.8822], ["C", "4c", 0.2307, 0.25, 0.6389]], "relaxed_in": "r²SCAN", "starting_structure": "a calculated one from the Alexandria database"}, "values": {"electron_mass_mₑ": 0.31, "electron_masses_by_direction_mₑ": {"along b": 0.13, "along c": 0.8, "along a": 1.3}, "electron_density_of_states_mass_mₑ": 0.49, "effective_density_of_conduction_states_at_300_K_per_cm3": 8.7e+18, "conduction_bottom_at": "Γ", "distance_to_the_next_conduction_band_eV": 0.38, "hole_mass_mₑ": 0.58, "hole_masses_by_direction_mₑ": {"along b": 0.22, "along a": 2.8, "along c": 5.2}, "hole_density_of_states_mass_mₑ": 2.1, "effective_density_of_valence_states_at_300_K_per_cm3": 7.6e+19, "valence_top_at": "near k = (0.33, 0, 0)", "distance_to_the_next_valence_band_eV": 0.0}, "ground_state": {"method": "r²SCAN", "program": "dft", "energy_above_hull_meV_per_atom": 22, "magnetic_order": "none"}, "notes_on_the_results": {"notes": ["The gap of these bands, 0.25 eV, is well under HSE06's with spin–orbit coupling, 0.64, so a light band's mass is probably too light."], "on_the_method": {"known_error": "These bands' gap is far from HSE06's, which our tests don't cover, and a light band's mass can then be off by a factor of two or more."}}, "run_times": {"this_property": ["r²SCAN single point with band energies, 6 runs (28 atoms, 84 k-points): from 17 s (bands at 40 k-points) to 40 s (bands at 320 k-points) on 16 vCPUs, summing to 2.7 min.", "r²SCAN single point with band energies (28 atoms, 84 k-points, bands at 1 k-point): 31 s on 4 vCPUs (Intel Xeon).", "BoltzTraP2, band interpolation and Boltzmann transport (28 atoms, 8 bands, 603 irreducible k-points): 15 s on 4 vCPUs (AMD EPYC).", "Together these used 46 vCPU-minutes."]}}